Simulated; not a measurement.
{"formula": "Ca3ScHf2P6", "space_group": "C2/m", "property": "Bader charges", "method": {"name": "r²SCAN, with Bader's analysis of the density", "program": "our DFT code", "known_error": "In our tests on over 100 crystals, our DFT code's and VASP's mean charges of an element differed by 0.01 e in the median, and by about 0.3 e at most, in perchlorates, where our DFT code's match a calculation with all the electrons."}, "notes": ["A Bader charge is not an oxidation state: in a salt it's usually smaller, and in an alloy it also counts how the atoms share the space.", "Our own script averages the atoms' charges, and gives any maximum of the density on a bond between two like atoms of a non-metal or metalloid to those atoms.", "Electrons between the atoms, as in an electride, count as an atom's unless the density has a maximum there.", "The values leave out spin–orbit coupling."], "structure": {"cell": {"a": 6.66, "b": 11.538, "c": 6.963, "beta": 108.61}, "sites": [["Ca", "2a", 0, 0, 0], ["Ca", "4g", 0, 0.3345, 0], ["Sc", "2d", 0, 0.5, 0.5], ["Hf", "4h", 0, 0.1669, 0.5], ["P", "4i", 0.236, 0, 0.7213], ["P", "8j", 0.2428, 0.3312, 0.7215]], "relaxed_in": "r²SCAN", "starting_structure": "a calculated one from the Alexandria database"}, "values": {"mean_charges_e": {"Ca": 1.42, "Sc": 1.72, "Hf": 1.97, "P": -1.66}, "mean_basin_volumes_Å3": {"Ca": 13.3, "Sc": 10.7, "Hf": 13.4, "P": 29.4}}, "ground_state": {"method": "r²SCAN", "program": "our DFT code", "energy_above_hull_meV_per_atom": 34, "magnetic_order": "none"}, "run_times": {"this_property": ["Our DFT code, r²SCAN single point with Bader charges (12 atoms, 420 k-points): 29 s on 16 vCPUs (AMD EPYC)."]}}